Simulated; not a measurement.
{"formula": "GdRe4Si2", "space_group": "Pnnm", "property": "shifts of the vibrations at Γ with pressure", "method": {"name": "harmonic modes at Γ, from force constants by displacements in r²SCAN, in cells with 2% less and more volume, with the shape and atoms relaxed, in the same magnetic order", "program": "The DFT code, with our own scripts for the modes and their slopes", "known_error": "In our only test on a metal, Sb, the slope was nearly twice the measured one, while in 14 insulators without moments, half of 62 measured slopes, all under 10 cm⁻¹ per GPa, were met within 0.4."}, "notes": ["A Grüneisen parameter is −d ln ν/d ln V, and a slope is that times the frequency over the bulk modulus, both at zero pressure and 0 K.", "In our tests, two codes' Grüneisen parameters differed by up to 0.15 for lines above 170 cm⁻¹, and mostly by up to 0.4 for those from 90 to 150, and none under 90 was compared. For a line near 90 cm⁻¹ that pressure softens fast, they were −5.9 and −4.4.", "In our tests on 20 non-magnetic metals in r²SCAN, 1.5 times the k-points along each axis changed the highest line's Grüneisen parameter by 3% or less in 18, and by 10 and 14% in the other two.", "The magnetic order lowers the symmetry, and so splits some lines. Their means are given.", "The k-points can move a metal's low modes far: in our tests a denser mesh raised one by half in one metal, and made a large imaginary one real in another.", "The values leave out spin–orbit coupling.", "The remaining notes are on the crystal's structure and ground state.", "r²SCAN can choose the wrong magnetic order in a metal."], "caution": "Some of these results are doubtful; see the notes after them.", "structure": {"cell": {"a": 7.13, "b": 7.614, "c": 4.144}, "sites": [["Gd", "2a", 0, 0, 0], ["Re", "4g", 0.1541, 0.3946, 0], ["Re", "4g", 0.4193, 0.1598, 0], ["Si", "4g", 0.2763, 0.6952, 0]], "relaxed_in": "r²SCAN", "starting_structure": "a calculated one from the Materials Project"}, "values": {"highest_mode_slope_cm-1_per_GPa": 3.1, "highest_mode_gruneisen_parameter": 1.79, "least_gruneisen_parameter_of_modes_from_50_cm-1": 1.01, "modes": [{"frequency_cm-1": 95, "symmetry": "Au", "allowed_in": "neither Raman nor infrared", "gruneisen_parameter": 2.1, "slope_cm-1_per_GPa": 0.8, "kinetic_energy_and_motion": "Gd 97%"}, {"frequency_cm-1": 104, "symmetry": "B3u", "allowed_in": "infrared", "gruneisen_parameter": 1.3, "slope_cm-1_per_GPa": 0.6, "kinetic_energy_and_motion": "Gd 61%, Re 36%"}, {"frequency_cm-1": 109, "symmetry": "B1u", "allowed_in": "infrared", "gruneisen_parameter": 2.0, "slope_cm-1_per_GPa": 0.9, "kinetic_energy_and_motion": "Gd 83%, Re 17%"}, {"frequency_cm-1": 111, "symmetry": "Ag", "allowed_in": "Raman", "gruneisen_parameter": 1.2, "slope_cm-1_per_GPa": 0.5, "kinetic_energy_and_motion": "Re 91%"}, {"frequency_cm-1": 112, "symmetry": "B2u", "allowed_in": "infrared", "gruneisen_parameter": 1.4, "slope_cm-1_per_GPa": 0.6, "kinetic_energy_and_motion": "Re 67%, Gd 31%"}, {"frequency_cm-1": 119, "symmetry": "B2g", "allowed_in": "Raman", "gruneisen_parameter": 1.6, "slope_cm-1_per_GPa": 0.8, "kinetic_energy_and_motion": "Re 94%"}, {"frequency_cm-1": 120, "symmetry": "B2u", "allowed_in": "infrared", "gruneisen_parameter": 2.2, "slope_cm-1_per_GPa": 1.1, "kinetic_energy_and_motion": "Gd 81%, Re 18%"}, {"frequency_cm-1": 125, "symmetry": "Au", "allowed_in": "neither Raman nor infrared", "gruneisen_parameter": 1.3, "slope_cm-1_per_GPa": 0.7, "kinetic_energy_and_motion": "Re 98%"}, {"frequency_cm-1": 132, "symmetry": "Ag", "allowed_in": "Raman", "gruneisen_parameter": 1.2, "slope_cm-1_per_GPa": 0.6, "kinetic_energy_and_motion": "Re 97%"}, {"frequency_cm-1": 133, "symmetry": "B3u", "allowed_in": "infrared", "gruneisen_parameter": 2.1, "slope_cm-1_per_GPa": 1.1, "kinetic_energy_and_motion": "Gd 74%, Re 25%"}, {"frequency_cm-1": 136, "symmetry": "B2u", "allowed_in": "infrared", "gruneisen_parameter": 2.1, "slope_cm-1_per_GPa": 1.1, "kinetic_energy_and_motion": "Re 48%, Gd 47%"}, {"frequency_cm-1": 138, "symmetry": "B3u", "allowed_in": "infrared", "gruneisen_parameter": 1.8, "slope_cm-1_per_GPa": 1.0, "kinetic_energy_and_motion": "Re 84%"}, {"frequency_cm-1": 144, "symmetry": "B1g", "allowed_in": "Raman", "gruneisen_parameter": 1.6, "slope_cm-1_per_GPa": 0.9, "kinetic_energy_and_motion": "Re 98%"}, {"frequency_cm-1": 146, "symmetry": "B3g", "allowed_in": "Raman", "gruneisen_parameter": 1.7, "slope_cm-1_per_GPa": 1.0, "kinetic_energy_and_motion": "Re 93%"}, {"frequency_cm-1": 158, "symmetry": "B1g", "allowed_in": "Raman", "gruneisen_parameter": 1.5, "slope_cm-1_per_GPa": 1.0, "kinetic_energy_and_motion": "Re 98%"}, {"frequency_cm-1": 159, "symmetry": "Ag", "allowed_in": "Raman", "gruneisen_parameter": 1.3, "slope_cm-1_per_GPa": 0.8, "kinetic_energy_and_motion": "Re 99%"}, {"frequency_cm-1": 162, "symmetry": "B3u", "allowed_in": "infrared", "gruneisen_parameter": 2.4, "slope_cm-1_per_GPa": 1.6, "kinetic_energy_and_motion": "Re 74%, Gd 23%"}, {"frequency_cm-1": 167, "symmetry": "B2u", "allowed_in": "infrared", "gruneisen_parameter": 2.2, "slope_cm-1_per_GPa": 1.5, "kinetic_energy_and_motion": "Re 84%"}, {"frequency_cm-1": 171, "symmetry": "B3u", "allowed_in": "infrared", "gruneisen_parameter": 1.74, "slope_cm-1_per_GPa": 1.2, "kinetic_energy_and_motion": "Re 95%"}, {"frequency_cm-1": 173, "symmetry": "Au", "allowed_in": "neither Raman nor infrared", "gruneisen_parameter": 1.87, "slope_cm-1_per_GPa": 1.3, "kinetic_energy_and_motion": "Re 92%"}, {"frequency_cm-1": 175, "symmetry": "B1g", "allowed_in": "Raman", "gruneisen_parameter": 2.03, "slope_cm-1_per_GPa": 1.4, "kinetic_energy_and_motion": "Re 99%"}, {"frequency_cm-1": 177, "symmetry": "B3g", "allowed_in": "Raman", "gruneisen_parameter": 1.55, "slope_cm-1_per_GPa": 1.1, "kinetic_energy_and_motion": "Re 100%"}, {"frequency_cm-1": 184, "symmetry": "Ag", "allowed_in": "Raman", "gruneisen_parameter": 3.03, "slope_cm-1_per_GPa": 2.2, "kinetic_energy_and_motion": "Re 96%"}, {"frequency_cm-1": 186, "symmetry": "B1g", "allowed_in": "Raman", "gruneisen_parameter": 2.16, "slope_cm-1_per_GPa": 1.6, "kinetic_energy_and_motion": "Re 99%"}, {"frequency_cm-1": 192, "symmetry": "B2u", "allowed_in": "infrared", "gruneisen_parameter": 1.37, "slope_cm-1_per_GPa": 1.1, "kinetic_energy_and_motion": "Re 97%"}, {"frequency_cm-1": 202, "symmetry": "B2g", "allowed_in": "Raman", "gruneisen_parameter": 1.7, "slope_cm-1_per_GPa": 1.4, "kinetic_energy_and_motion": "Re 99%"}, {"frequency_cm-1": 226, "symmetry": "B1u", "allowed_in": "infrared", "gruneisen_parameter": 1.85, "slope_cm-1_per_GPa": 1.7, "kinetic_energy_and_motion": "Re 99%"}, {"frequency_cm-1": 309, "symmetry": "Ag", "allowed_in": "Raman", "gruneisen_parameter": 1.16, "slope_cm-1_per_GPa": 1.4, "kinetic_energy_and_motion": "Si 92%"}, {"frequency_cm-1": 317, "symmetry": "B2u", "allowed_in": "infrared", "gruneisen_parameter": 1.14, "slope_cm-1_per_GPa": 1.4, "kinetic_energy_and_motion": "Si 92%"}, {"frequency_cm-1": 318, "symmetry": "B3u", "allowed_in": "infrared", "gruneisen_parameter": 1.06, "slope_cm-1_per_GPa": 1.4, "kinetic_energy_and_motion": "Si 93%"}, {"frequency_cm-1": 320, "symmetry": "B1g", "allowed_in": "Raman", "gruneisen_parameter": 1.01, "slope_cm-1_per_GPa": 1.3, "kinetic_energy_and_motion": "Si 97%"}, {"frequency_cm-1": 398, "symmetry": "B3g", "allowed_in": "Raman", "gruneisen_parameter": 1.78, "slope_cm-1_per_GPa": 2.8, "kinetic_energy_and_motion": "Si 93%; stretches Re–Si"}, {"frequency_cm-1": 399, "symmetry": "B1u", "allowed_in": "infrared", "gruneisen_parameter": 1.74, "slope_cm-1_per_GPa": 2.8, "kinetic_energy_and_motion": "Si 93%; stretches Re–Si"}, {"frequency_cm-1": 402, "symmetry": "B2g", "allowed_in": "Raman", "gruneisen_parameter": 1.72, "slope_cm-1_per_GPa": 2.8, "kinetic_energy_and_motion": "Si 93%; stretches Re–Si"}, {"frequency_cm-1": 406, "symmetry": "Au", "allowed_in": "neither Raman nor infrared", "gruneisen_parameter": 1.75, "slope_cm-1_per_GPa": 2.8, "kinetic_energy_and_motion": "Si 91%; stretches Re–Si"}, {"frequency_cm-1": 426, "symmetry": "Ag", "allowed_in": "Raman", "gruneisen_parameter": 1.83, "slope_cm-1_per_GPa": 3.1, "kinetic_energy_and_motion": "Si 90%; stretches Re–Si"}, {"frequency_cm-1": 429, "symmetry": "B2u", "allowed_in": "infrared", "gruneisen_parameter": 1.79, "slope_cm-1_per_GPa": 3.1, "kinetic_energy_and_motion": "Si 93%; stretches Re–Si"}, {"frequency_cm-1": 431, "symmetry": "B1g", "allowed_in": "Raman", "gruneisen_parameter": 1.77, "slope_cm-1_per_GPa": 3.0, "kinetic_energy_and_motion": "Si 96%; stretches Re–Si"}, {"frequency_cm-1": 431, "symmetry": "B3u", "allowed_in": "infrared", "gruneisen_parameter": 1.79, "slope_cm-1_per_GPa": 3.1, "kinetic_energy_and_motion": "Si 93%; stretches Re–Si"}], "bulk_modulus_GPa": 251, "percent_change_of_axes_for_1_percent_of_volume": {"a": 0.33, "b": 0.36, "c": 0.31}}, "ground_state": {"method": "r²SCAN", "program": "dft", "energy_above_hull_meV_per_atom": 0, "magnetic_order": "antiferromagnetic", "kind_of_order_is_decided_in_this_method": false}, "notes_on_the_results": {"notes": ["If it's really a metal, free electrons largely hide the infrared lines.", "A separate calculation of its harmonic spectrum, by frozen waves, found no imaginary mode at its own wavevectors.", "The remaining notes are on the crystal's structure and ground state.", "The crystal's relaxation began in space group P4_2/mnm with 14 atoms in the primitive cell, and didn't keep that symmetry.", "The magnetic order is undecided, since the lowest states are too close to rank with confidence.", "The pattern of the opposed spins is in doubt, since the order that was lowest in rougher runs seems to lack a change of structure by which the ground state gained."]}, "run_times": {"this_property": ["r²SCAN relaxation in a fixed cell, 9 runs (28 atoms, 192 k-points, spin-polarised): from 87 s (3 steps) to 2.7 min (5 steps) on 16 vCPUs (AMD EPYC), summing to 19 min.", "r²SCAN finite-difference Γ-point phonons with their ground state, 3 runs (28 atoms, 192 k-points, spin-polarised): 1.7 to 5.2 h each on 16 vCPUs, summing to 9.0 h.", "Together these used 150 vCPU-hours."]}}